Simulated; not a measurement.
{"formula": "Ba2(BO3)Br", "space_group": "P-3m1", "property": "point defect", "of": {"defect": "Pr on Ba's site", "site": ["Ba", "2d", "1/3", "2/3", 0.0733]}, "method": {"name": "r²SCAN supercell at one k-point, searched from several starting structures in PBEsol, relaxed in VASP, given its energies by single points in our DFT code, corrected for its size, and set against HSE06's band edges, with the 4f electrons of Pr held in the core, as many as Pr³⁺ has", "program": "VASP 6.6.1 for the supercells' structures, with our DFT code for their energies, our DFT code for the band edges and the permittivity, and pydefect 0.10.1 for the correction", "known_error": "This sort of defect wasn't checked systematically, but donors' levels deeper than 0.1 eV were 0.4 eV from measured ones on average, and anion vacancies' 0.6 eV; any level at which the 4f shell of Pr gains or loses an electron is missing, and so is any charge that needs one; formation energies were 0.5 eV off for Schottky and Frenkel pairs, nearly all in halides, and a like calculation of neutral oxygen vacancies was 0.8 eV off. All those tests but the oxygen vacancies' had VASP's energies for the supercells, and not our DFT code's. The cells weren't relaxed again in our DFT code, which would usually change the energies only slightly. A capture's relaxation and emission peak are more sensitive to that."}, "notes": ["Charges from +1 to −1 were calculated, in a supercell of 56 atoms whose images lie 11.1 Å apart. There, at one mean-value k-point, away from Γ, VASP relaxed twelve defect structures with PBEsol, and then, with r²SCAN, the best at each charge that the defect held. A relaxation stops, often at its first step in the second functional, once it is predicted to gain under 4 meV more in the first or 8 meV in the second, and that gain is counted. One that runs out of steps may have up to 50 meV left. The size correction (after Kumagai and Oba) uses a static permittivity of 7.5 to 9.5 by axis. Of two sites it is on the one that is lowest at a charge of +1, by 0.10 eV in PBEsol. Its other charges were started only there, and on another site its levels may differ.", "The competing phases have Pr only as trivalent, so a real phase with another valence could raise the defect's least cost.", "The remaining notes are on the crystal's structure and ground state.", "The gap in r²SCAN is typically 20 to 30% too narrow, by our tests."], "caution": "Some of these results are doubtful; see the notes after them.", "structure": {"cell": {"a": 5.527, "c": 11.089}, "sites": [["Ba", "2d", "1/3", "2/3", 0.0733], ["Ba", "2d", "1/3", "2/3", 0.7019], ["B", "2c", 0, 0, 0.1322], ["O", "6i", 0.1449, 0.8551, 0.8681], ["Br", "2d", "1/3", "2/3", 0.3874]], "relaxed_in": "r²SCAN", "starting_structure": "a calculated one from the Open Quantum Materials Database"}, "values": {"host_band_gap_eV": 4.89, "stable_charges": [1, 0], "further_charges_may_be_stable": true, "transition_levels": [{"charges": "+1/0", "above_valence_band_eV": 4.16, "below_conduction_band_eV": 0.73, "kind": "electron localised at the defect"}], "formation_energy_with_fermi_level_at_valence_band_top_eV": {"+1": -2.73, "0": 1.43}, "formation_energy_with_fermi_level_in_mid_gap_eV": -0.29, "growth_for_these_energies": {"favours_the_defect": "most", "chemical_potentials_from_elements_at_0_K_eV": {"Pr": -1.71, "Ba": -1.49}, "in_equilibrium_with": ["solid Pr₂O₃ from the Materials Project", "solid BaPrB₁₂ (structure by analogy)", "solid PrBO₃ from the Materials Project", "solid Ba₄OBr₆ from the Materials Project"]}, "unpaired_electrons_outside_4f_shells": {"+1": 0, "0": 1}, "capture_of_a_carrier": {"charge_before": 0, "captures": "hole", "zero_phonon_line_eV": 4.16, "relaxation_energy_eV": 1.32, "mean_phonon_energy_meV": 41, "huang_rhys_factor": 31.8, "classical_barrier_to_nonradiative_capture_eV": 1.53, "emission_peak_if_radiative_eV": 2.84, "emission_width_at_300_K_eV": 0.67}}, "ground_state": {"method": "r²SCAN", "program": "our DFT code", "energy_above_hull_meV_per_atom": 0, "magnetic_order": "none"}, "notes_on_the_results": {"notes": ["Aligned by the mean electrostatic potential, HSE06's valence-band top lies 0.78 eV below r²SCAN's, and its conduction-band bottom 0.21 eV above r²SCAN's, whose gap is 3.89 eV with the supercell's settings. Unless it is said below, a deep level stays put while those edges move, so its depth changes by that edge's shift.", "The formation energies and levels are from single points in our DFT code with r²SCAN, at the same k-point, on the structures that VASP relaxed: the perfect cell's and the defect's at charges of +1 and 0, and also as the trapped electron distorts it. The elements' energies are our DFT code's too, as the chemical potentials are. The structures, the spins, the orbitals that decide which states count and the relaxation that follows a capture are VASP's. So are r²SCAN's own gap and band edges above, and the energy by which the perfect crystal traps a carrier, which therefore compares only roughly with the energies here. Any other structure's energy is VASP's, plus the two codes' difference at the nearest of those charges. Our DFT code holds the 4f electrons of Pr in the core too, with an f projector that was set by agreement with VASP.", "At the level (+1/0) the electron is localised on a single Pr (one with 1 Br and 9 O neighbours). Its energy is taken from the orbital that it fills, in the distorted cell with that orbital empty, since r²SCAN would spread it out, and moves with the conduction-band bottom from r²SCAN to HSE06. It isn't known whether the defect can turn negative, since no starting structure put a second electron into the first one's distortion.", "At a charge of +1, it has 9 O at 2.67 to 2.71 Å, 3 B at 3.15 Å and 1 Br at 3.41 Å, where Ba had 9 O at 2.85 to 2.90 Å, 3 B at 3.26 Å and 1 Br at 3.48 Å. At a charge of 0 the defect has the localised electron. 76% of its orbital is on one Pr. The Pr's 9 bonds to O, of 2.67 to 2.71 Å, change by between −0.11 and +0.91 Å, and its bond to Br, of 3.41 Å, shortens by 0.21 Å. The Pr moves 0.45 Å relative to those neighbours.", "At a charge of 0 the defect can capture a hole from the valence-band top, which frees 4.16 eV. The atoms then move, by 6.8 amu^½ Å in mass-weighted distance, and give 1.32 eV to phonons, so the emission peaks at 2.84 eV. Of that relaxation, 0.46 eV is the correction for the cell's size, mostly for the ions' polarisation beyond it. The motion and its forces are only those within the cell. By the forces that set off that motion, the phonons' mean energy is 41 meV, and so the Huang–Rhys factor is 32. That makes the band 0.55 eV wide at half its height in the cold, and 0.67 eV at 300 K. The two states' parabolas cross 1.5 eV up, which is the classical barrier to capture without light. Any error in HSE06's gap passes into these energies. Stiff modes rule the phonons' mean energy, so the Huang–Rhys factor is a lower bound. This isn't the light of a transition within Pr's own d or f shells, which wasn't calculated. The hole is taken from its band's edge, though by this method it first traps itself in this crystal, by 0.50 eV, which would lower the zero-phonon line by as much. In our tests in GaN, this method's emission peaks were 0.15 to 0.9 eV too low.", "The 4f electrons of Pr are held in the core, so any band edge, level or trapping that they would bring is left out. At a charge of −1 the extra electrons spread widely from each of the search's usual starting structures that settled in PBEsol, whose conduction band lies too low. So four distorted starting structures were relaxed again at a k-point where that band lies 0.31 eV higher. The lowest structure that kept those electrons localised was relaxed in r²SCAN at the usual k-point, but gave no such state there. A DX centre isn't ruled out.", "Br₂ and O₂ are taken as no richer than at 1000 K and 1 bar, and all else is at 0 K. With the Fermi level less than 2.73 eV above the valence-band top its energy is below zero, so it would form until it had pushed the Fermi level back.", "Only the nearest neighbours are listed, so longer bonds may be left out. HSE06 often makes so wide a gap too narrow, by a few tenths of an eV or, in the widest, by over 2 eV, so levels may lie further from one edge or both than is given, and one just inside the true gap may be missed. The edges' error also passes into the formation energies of charged states, and of those with a shallow or localised carrier."]}, "run_times": {"this_property": ["Our DFT code, r²SCAN single point (14 atoms, 36 k-points): 6 s on 4 vCPUs (Intel Xeon).", "Our DFT code, HSE06 single point with band energies (14 atoms, 36 k-points, bands at 1 k-point): 27 s on 16 vCPUs (Intel Xeon).", "Our DFT code, r²SCAN single point with band energies (14 atoms, 81 k-points, bands at 4 k-points): 6 s on 4 vCPUs (Intel Xeon).", "Our DFT code, r²SCAN DFPT Γ-point phonons, permittivity and Born charges with their ground state (14 atoms, 36 k-points, further k-points of its own for the field's response): 22 s on 16 vCPUs (AMD EPYC).", "pydefect, finite-size charge corrections, 19 runs: 2 to 4 s each on 4 vCPUs, summing to 51 s.", "Our DFT code, r²SCAN single point, 3 runs (56 atoms, 1 k-point): from 8 s (charged cell) to 14 s (spin-polarised) on 16 vCPUs (Intel Xeon), summing to 31 s.", "Our DFT code, r²SCAN single point (56 atoms, 1 k-point): 18 s on 4 vCPUs (Intel Xeon).", "Our DFT code, r²SCAN single point with band energies (14 atoms, 81 k-points, bands at 14 k-points): 14 s on 4 vCPUs (Intel Xeon).", "Its runs, timed or not, include those on the perfect crystal, and any on an element, but not those behind its hull of competing phases."]}}